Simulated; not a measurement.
{"formula": "Pb4ZrTi3O12", "space_group": "I4mm", "property": "refractive index and optical absorption", "method": {"name": "r²SCAN by independent particles, moved to HSE06's gap, without excitons, local fields, phonons or spin–orbit coupling", "program": "dft", "known_error": "In our tests on 54 crystals with direct gaps over 1.2 eV, it missed the refractive index measured below the gap by 3% on average, while Abbe numbers were about a quarter too high, and absorption near the edge was often only half the measured."}, "notes": ["If p, d or f levels of Pb form a band edge, spin–orbit coupling mixes them, which can brighten a weak or forbidden transition, though not one that parity forbids, and can shrink the spread between polarisations.", "The onsets share the error of HSE06's gap. In our tests on 25 oxides of early transition metals to which it gave 2 to 4 eV, HSE06 missed the measured gap, mostly an edge of absorption, by 0.4 eV on average, and was usually too wide.", "Coordinates of k are in the reciprocal axes of the conventional cell.", "The remaining notes are on the crystal's structure and ground state.", "The gap in r²SCAN is typically 20 to 30% too narrow, by our tests."], "caution": "Some of these results are doubtful; see the notes after them.", "structure": {"cell": {"a": 7.869, "c": 8.669}, "sites": [["Pb", "8c", 0.241, 0.241, 0], ["Zr", "2a", 0, 0, 0.2853], ["Ti", "2a", 0, 0, 0.7703], ["Ti", "4b", 0, 0.5, 0.2744], ["O", "2a", 0, 0, 0.0594], ["O", "2a", 0, 0, 0.5675], ["O", "4b", 0, 0.5, 0.0734], ["O", "8d", 0.2482, 0, 0.8185], ["O", "8d", 0.2601, 0, 0.3261]], "relaxed_in": "r²SCAN", "starting_structure": "an ordered model of a disordered alloy, made by putting other elements into a structure from the Materials Project or the Crystallography Open Database and relaxing it with the learned potential PET-OMat"}, "values": {"refractive_index_at_long_wavelengths": 2.35, "electronic_permittivity": 5.54, "refractive_index_at_589_nm": 2.44, "birefringence_at_long_wavelengths": 0.008, "birefringence_at_589_nm": 0.002, "abbe_number": 22, "onset_of_direct_absorption_at_1_per_μm_eV": 4.04, "onset_above_band_gap_eV": 0.71, "onset_of_direct_absorption_at_10_per_μm_eV": 4.58, "direct_absorption_at_589_nm_per_μm": 0, "efficiency_of_an_ideal_solar_cell_0.5_μm_thick_by_direct_absorption_percent": 0.3}, "ground_state": {"method": "r²SCAN", "program": "dft", "energy_above_hull_meV_per_atom": 17, "magnetic_order": "none"}, "notes_on_the_results": {"notes": ["Every transition is moved up by 0.91 eV, which makes the least direct gap 3.33 eV, as in HSE06. That is also its band gap.", "The transition across r²SCAN's least direct gap, at the zone-boundary point k = (0, 0, 1), is weak: its Kane energy 2|p|²/m is 0.04 eV, as a mean over polarisations (0.06 across c and 0.00 along c). That is summed over the 2 transitions within about 0.03 eV of the lowest. The first transition at that point whose mean Kane energy is 1 eV or more lies 1.12 eV higher.", "Direct absorption that is under 1 per μm, but can still matter in a thick piece, begins at the least direct gap of 3.33 eV.", "Some polarisation reaches 1 per μm at 4.01 eV, and at 4.19 eV all of them do, a spread of 0.18 eV. By axis, it is first reached at 4.01 eV across c and 4.19 eV along c.", "Up to 10 eV, the mean ε₂, smoothed, has peaks of 9.6 at 7.0 eV and 9.8 at 8.2 eV.", "Spin–orbit coupling, which is left out, narrows the band gap by 0.09 eV, and may move the onsets by as much."]}, "run_times": {"this_property": ["HSE06 single point (20 atoms, 32 k-points): 22 s on 16 vCPUs (AMD EPYC).", "r²SCAN single point with independent-particle optics, 2 runs (20 atoms, 4×4×4 k-mesh): 23 s (1 k-point for the optics, 49 empty bands) and 4.3 min (79 empty bands) on 4 vCPUs (AMD EPYC).", "Together these used 25 vCPU-minutes."]}}